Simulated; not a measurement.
{"series": "The ions of HfCp₃₋ₙ(NH2)ₙ, in the gas", "what_changes": "the number of Cp ligands that NH2 replaces, n", "about": "These values are gathered from the members' own records, and the series may have further members that aren't given here. A pair of members is compared in the methods that have both. The methods disagree on it if two put it in opposite orders, each by more than any stated margin, and it's otherwise too close to tell if one is within that margin. Signs are counted likewise. A percentage is null where the mean size is within the margin. Agreement between methods doesn't show that they're right.", "quantities": [{"quantity": "the vertical ionisation energy, in eV", "methods_and_checks": ["Single points in PySCF, in a triple-zeta basis with diffuse functions (quadruple zeta for CCSD(T)), on ωB97X-D3(BJ) structures, with a shared spin–orbit shift and, unless the value is vertical, zero-point energy. A member may never have been made. The check that follows covers only the members that are marked as within it. On 24 measured vertical ionisation energies of transition metals' compounds (d⁰ and d¹⁰ halides and oxides, metallocenes and two carbonyls), ωB97M-V is off by a mean of 0.22 eV (2.3%), which passes the limit of 5% that was set beforehand, as do its trends."], "members": [{"member": "HfCp2(NH2)", "ωB97M-V": 5.29, "PBE0-D3(BJ)": 5.34, "r²SCAN-D4": 5.43, "B2GP-PLYP-D3(BJ)": 5.27}, {"member": "HfCp(NH2)2", "ωB97M-V": 5.75, "PBE0-D3(BJ)": 5.81, "r²SCAN-D4": 5.9, "B2GP-PLYP-D3(BJ)": 5.76, "CCSD(T)": 5.8}, {"member": "Hf(NH2)3", "ωB97M-V": 5.91, "PBE0-D3(BJ)": 5.97, "r²SCAN-D4": 6.02, "B2GP-PLYP-D3(BJ)": 5.9, "CCSD(T)": 5.95}], "agreement": {"margin": 0.05, "all methods": {"on_each_member's_sign": {"agree": 3, "disagree": 0}, "on_each_pair's_order": {"agree": 3, "disagree": 0}}, "PBE0-D3(BJ) against ωB97M-V": {"on_each_member's_sign": {"agree": 3, "disagree": 0}, "on_each_pair's_order": {"agree": 3, "disagree": 0}, "mean_difference": 0.0567, "mean_absolute_difference_as_percent_of_the_mean_size": 1.0, "mean_absolute_difference_in_changes_between_members_as_percent_of_their_mean_size": 1.6}, "r²SCAN-D4 against ωB97M-V": {"on_each_member's_sign": {"agree": 3, "disagree": 0}, "on_each_pair's_order": {"agree": 3, "disagree": 0}, "mean_difference": 0.133, "mean_absolute_difference_as_percent_of_the_mean_size": 2.4, "mean_absolute_difference_in_changes_between_members_as_percent_of_their_mean_size": 6.5}, "B2GP-PLYP-D3(BJ) against ωB97M-V": {"on_each_member's_sign": {"agree": 3, "disagree": 0}, "on_each_pair's_order": {"agree": 3, "disagree": 0}, "mean_difference": -0.00667, "mean_absolute_difference_as_percent_of_the_mean_size": 0.2, "mean_absolute_difference_in_changes_between_members_as_percent_of_their_mean_size": 4.8}, "CCSD(T) against ωB97M-V": {"on_each_member's_sign": {"agree": 2, "disagree": 0}, "on_each_pair's_order": {"agree": 1, "disagree": 0}, "mean_difference": 0.045, "mean_absolute_difference_as_percent_of_the_mean_size": 0.8, "mean_absolute_difference_in_changes_between_members_as_percent_of_their_mean_size": 6.2}}}, {"quantity": "the adiabatic ionisation energy, in eV", "methods_and_checks": ["Single points in PySCF, in a triple-zeta basis with diffuse functions (quadruple zeta for CCSD(T)), on ωB97X-D3(BJ) structures, with a shared spin–orbit shift and, unless the value is vertical, zero-point energy. A member may never have been made. Each ion has the lowest form that any start reached. Other isomers weren't searched for, and may lie lower. The check that follows covers only the members that are marked as within it. On 23 measured adiabatic ionisation energies of transition metals' compounds (small oxides, carbonyls, Cp compounds and three monofluorides), ωB97M-V is off by a mean of 0.22 eV (2.9%), which passes the limit of 5% that was set beforehand, as do its trends."], "members": [{"member": "HfCp2(NH2)", "ωB97M-V": 5.27, "PBE0-D3(BJ)": 5.3, "r²SCAN-D4": 5.4, "B2GP-PLYP-D3(BJ)": 5.26}, {"member": "HfCp(NH2)2", "ωB97M-V": 5.47, "PBE0-D3(BJ)": 5.52, "r²SCAN-D4": 5.59, "B2GP-PLYP-D3(BJ)": 5.5, "CCSD(T)": 5.56}, {"member": "Hf(NH2)3", "ωB97M-V": 5.76, "PBE0-D3(BJ)": 5.79, "r²SCAN-D4": 5.83, "B2GP-PLYP-D3(BJ)": 5.78, "CCSD(T)": 5.86}], "agreement": {"margin": 0.05, "all methods": {"on_each_member's_sign": {"agree": 3, "disagree": 0}, "on_each_pair's_order": {"agree": 3, "disagree": 0}}, "PBE0-D3(BJ) against ωB97M-V": {"on_each_member's_sign": {"agree": 3, "disagree": 0}, "on_each_pair's_order": {"agree": 3, "disagree": 0}, "mean_difference": 0.0367, "mean_absolute_difference_as_percent_of_the_mean_size": 0.7, "mean_absolute_difference_in_changes_between_members_as_percent_of_their_mean_size": 4.1}, "r²SCAN-D4 against ωB97M-V": {"on_each_member's_sign": {"agree": 3, "disagree": 0}, "on_each_pair's_order": {"agree": 3, "disagree": 0}, "mean_difference": 0.107, "mean_absolute_difference_as_percent_of_the_mean_size": 1.9, "mean_absolute_difference_in_changes_between_members_as_percent_of_their_mean_size": 12.2}, "B2GP-PLYP-D3(BJ) against ωB97M-V": {"on_each_member's_sign": {"agree": 3, "disagree": 0}, "on_each_pair's_order": {"agree": 3, "disagree": 0}, "mean_difference": 0.0133, "mean_absolute_difference_as_percent_of_the_mean_size": 0.4, "mean_absolute_difference_in_changes_between_members_as_percent_of_their_mean_size": 8.2}, "CCSD(T) against ωB97M-V": {"on_each_member's_sign": {"agree": 2, "disagree": 0}, "on_each_pair's_order": {"agree": 1, "disagree": 0}, "mean_difference": 0.095, "mean_absolute_difference_as_percent_of_the_mean_size": 1.7, "mean_absolute_difference_in_changes_between_members_as_percent_of_their_mean_size": 3.4}}}, {"quantity": "the peak of the total cross section for ionisation by electrons, in Å²", "methods_and_checks": ["The binary-encounter-Bethe (BEB) model, on PySCF's Hartree–Fock orbitals with its threshold moved to DFT's ionisation energy, or on G₀W₀'s levels from ωB97X-D3(BJ). Both have core potentials beyond Ne. On 1 measured peak cross section of a transition metal's compound, BEB on Hartree–Fock's levels is off by 0.30 Å² (2.0%), but that is too few to judge."], "members": [{"member": "HfCp2(NH2)", "BEB on Hartree–Fock's levels": 29.4, "BEB on G₀W₀'s levels": 33.6}, {"member": "HfCp(NH2)2", "BEB on Hartree–Fock's levels": 21.0, "BEB on G₀W₀'s levels": 23.9}, {"member": "Hf(NH2)3", "BEB on Hartree–Fock's levels": 12.8, "BEB on G₀W₀'s levels": 14.7}], "agreement": {"BEB on G₀W₀'s levels against BEB on Hartree–Fock's levels": {"on_each_member's_sign": {"agree": 3, "disagree": 0}, "on_each_pair's_order": {"agree": 3, "disagree": 0}, "mean_difference": 3.0, "mean_absolute_difference_as_percent_of_the_mean_size": 14.2, "mean_absolute_difference_in_changes_between_members_as_percent_of_their_mean_size": 13.9}}}, {"quantity": "the mean static electronic polarisability, in Å³", "methods_and_checks": ["ωB97M-V without its VV10 term, in PySCF, with all electrons in x2c-TZVPPall and diffuse functions. The polarisability is the electronic part alone, from the dipole in small static fields. The check that follows covers only the members that are marked as within it. On 16 measured polarisabilities (of hydrides, halides, three metallocenes and OsO4), ωB97M-V is off by a mean of 0.31 Å³ (3.6%), which passes the limit of 6% that was set beforehand, as do its trends."], "members": [{"member": "HfCp2(NH2)", "ωB97M-V": 22.4}, {"member": "HfCp(NH2)2", "ωB97M-V": 17.7}, {"member": "Hf(NH2)3", "ωB97M-V": 12.5}]}]}